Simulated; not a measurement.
{"formula": "HgAsP", "space_group": "R3m", "property": "refractive index and optical absorption", "method": {"name": "r²SCAN+rVV10 by independent particles, moved to HSE06's gap, without excitons, local fields, phonons or spin–orbit coupling", "program": "dft", "known_error": "In our tests on 54 crystals with direct gaps over 1.2 eV, it missed the refractive index measured below the gap by 3% on average, while Abbe numbers were about a quarter too high, and absorption near the edge was often only half the measured."}, "notes": ["Local fields would lower the index and the absorption most for light polarised perpendicular to its layers. In our tests on four layered semiconductors, that index less the one within the layers was 0.2 to 0.6 too high, so a large birefringence may be half the real one, and a small one many times too small or of the wrong sign.", "Coordinates of k are in the reciprocal axes of the conventional cell.", "The remaining notes are on the crystal's structure and ground state.", "Without spin–orbit coupling, a narrow gap in r²SCAN+rVV10 of a compound of Sb, Te, Hg or Tl can be too wide as well as too narrow."], "caution": "Some of these results are doubtful; see the notes after them.", "structure": {"cell": {"a": 3.413, "c": 22.104}, "sites": [["Hg", "3a", 0, 0, 0], ["As", "3a", 0, 0, 0.1948], ["P", "3a", 0, 0, 0.4689]], "relaxed_in": "r²SCAN+rVV10", "starting_structure": "a calculated one from the Alexandria database"}, "values": {"refractive_index_at_long_wavelengths": 3.69, "electronic_permittivity": 13.6, "refractive_index_at_589_nm": 4.64, "refractive_index_at_589_nm_by_polarisation": {"across c": 4.71, "along c": 4.51}, "birefringence_at_long_wavelengths": 0.411, "birefringence_at_589_nm": 0.205, "abbe_number": null, "onset_of_direct_absorption_at_1_per_μm_eV": 1.57, "onset_above_band_gap_eV": 0.7, "onset_of_direct_absorption_at_10_per_μm_eV": 1.75, "direct_absorption_at_589_nm_per_μm": 38, "efficiency_of_an_ideal_solar_cell_0.5_μm_thick_by_direct_absorption_percent": 13.7}, "ground_state": {"method": "r²SCAN+rVV10", "program": "dft", "energy_above_hull_meV_per_atom": 63, "magnetic_order": "none"}, "notes_on_the_results": {"notes": ["Every transition is moved up by 0.13 eV, which makes the least direct gap 1.57 eV, as in HSE06. The band gap in HSE06 is 0.87 eV, and without phonons nothing is absorbed between the two.", "The transition across r²SCAN+rVV10's least direct gap, at the zone-boundary point k = (0, 0.5, 1), is allowed: its Kane energy 2|p|²/m is 5.19 eV, as a mean over polarisations (6.5 across c and 2.6 along c).", "The polarisations' onsets lie close together: their spread, from where one reaches 1 per μm to where all do, is 0.02 eV.", "Up to 9 eV, the mean ε₂, smoothed, has peaks of 17 at 2.2 eV and 21 at 4.1 eV.", "Light of 589 nm lies above the direct gap, so the index there is the real part of a complex one, which we haven't tested and which can change fast with the wavelength. The mean index doesn't rise from 656 nm to 486, where it is 5.09 and 3.46, so it has no Abbe number.", "Sunlight (AM1.5G) offers 52.1 mA/cm² above the band gap of 0.87 eV, of which a film 500 nm thick on a mirror, with no reflection at its front, absorbs 26.2 by direct transitions. With only the radiative loss of a perfect absorber with that gap, a film's efficiency would be 13.7%. With so indirect a gap a real film also absorbs with a phonon's help, as silicon does, and could be far more efficient.", "Spin–orbit coupling, which is left out, narrows the least direct gap by 0.08 eV, and may move the onsets by as much.", "The onsets share the error of HSE06's gap. In our tests on 27 semiconductors to which it gave under 1 eV, HSE06 missed the measured gap by 0.2 eV on average.", "The remaining notes are on the crystal's structure and ground state.", "The crystal's relaxation began in space group Cm with 3 atoms in the primitive cell, and ended within 0.03 Å of the higher symmetry of space group R3m."]}, "run_times": {"this_property": ["HSE06 single point with band energies (3 atoms, 200 k-points, bands at 7 k-points): 30 s on 16 vCPUs (AMD EPYC).", "r²SCAN+rVV10 single point with independent-particle optics, 2 runs (3 atoms, 400 k-points): 19 s (1 k-point for the optics, 6 empty bands) and 3.2 min (15 empty bands) on 4 vCPUs (AMD EPYC).", "Together these used 22 vCPU-minutes."]}}